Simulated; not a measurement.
{"material": "amorphous Si₆₆Al₂₆La₈ oxynitride with 56% N", "family": "silicate glasses and oxynitrides", "design": {"base": "Si", "second": "La", "second_percent": 8, "third": "Al", "third_percent": 26, "fourth": null, "fourth_percent": 0, "nitrogen": 56}, "nominal_atomic_percent": {"Al": 10.7, "La": 3.29, "N": 32.95, "O": 25.89, "Si": 27.16}, "method": "The learned potential PET-MAD-S 1.6 cooled 6 melts of about 100 atoms (starting temperature 3700 to 4100 K) at 82 to 91 K/ps, with its pressure corrected to DFT's, to 45% of their starting temperature, and then to 300 K in a few ps. r²SCAN+rVV10 then relaxed each glass's atoms and volume at 0 K. Springs kept the hot anions from pairing. So fast a quench leaves more disorder than a real glass has, and the composition may really crystallise or unmix. VASP then calculated the cells in r²SCAN+rVV10 at one k-point, without spin. A cell counts as relaxed if no force is over 0.15 eV/Å. A learned potential proposes how the ions follow a strain or a field, and directions in which it slides are pinned. That can leave one cell's modulus a fifth too high. The moduli are Voigt's averages, an upper bound. Neighbours are counted within 1.32 times the cation's usual distance to its three nearest anions, and their means are over the cations. The mean bond length averages each kind of bond's median. The formation energy is from the elements' crystals and molecules, whose runs had their own cutoff and k-meshes, with no correction. ε∞ and the Born charges are plain r²SCAN's. The spectrum is VASP's r²SCAN+U, with a U of 3 eV on La's 4f shell, in Dudarev's form. It is of independent electrons on a 2×2×2 mesh, with the empty bands raised by HSE06's shift from r²SCAN+U's levels. Tauc's line is fitted where α is 30,000 to 200,000 per cm, and no gap is given where it ends well below the cells' lowest transitions. The index is at 633 nm, from ε∞ in a finite field, with that spectrum's dispersion.", "check_against_measurements": {"summary": "Against measurements on dense films and bulk glasses of oxides and oxynitrides, this method's mean error, and its root-mean-square error in a change, were: density 1% low and 5% (45 cases); Young's modulus 18% low and 21% (29 cases); index 1% high and 3% (34 cases); dielectric constant κ 3% low and 37% (76 cases); Tauc gap 13% low and 23% (31 cases, and 1 with no value). Over amorphous materials of all sorts, they were 1% high and 2% for 50 bond lengths, and 1% high and 13% for 53 coordination numbers. No formation energy or thermal conductivity was compared. Those cases had no U on La, so the Tauc gap and the index with it haven't been compared with measurements.", "properties": {"density": {"bar": "met", "least_change_taken_as_resolved": "12%"}, "Young's modulus": {"bar": "missed, with an error in a change of 21% (23% among films), against a bar of 11% and 64% for predicting no change", "least_change_taken_as_resolved": "26%"}, "refractive index": {"bar": "missed, with an error in a change of 4.1% among films, against a bar of 3.5% and 19% for predicting no change", "least_change_taken_as_resolved": "7%"}, "dielectric constant κ": {"bar": "missed, with an error in a change of 37% (45% among films), against a bar of 15% and 90% for predicting no change", "least_change_taken_as_resolved": "45%"}, "Tauc gap": {"bar": "missed, with an error in a change of 23%, against a bar of 9% and 39% for predicting no change", "least_change_taken_as_resolved": "26%"}, "mean bond length": {"bar": "missed, with an error in a change of 2.7% among films, against a bar of 2% and 22% for predicting no change", "least_change_taken_as_resolved": "4%"}, "mean coordination number": {"bar": "missed, with an error in a change of 13% (15% among films), against a bar of 10% and 69% for predicting no change", "least_change_taken_as_resolved": "17%"}}}, "density_g_per_cm3": {"mean": 3.312, "standard_error": 0.035, "cells": 6}, "youngs_modulus_gpa": {"mean": 160.107, "standard_error": 5.166, "cells": 6}, "refractive_index": {"mean": 1.881, "standard_error": 0.008, "cells": 4}, "static_dielectric_constant": {"mean": 9.425, "standard_error": 0.448, "cells": 4}, "tauc_gap_ev": {"mean": 4.817, "standard_error": 0.038, "cells": 4}, "mean_coordination": {"mean": 4.304, "standard_error": 0.026, "cells": 6}, "mean_bond_length_angstrom": {"mean": 1.861, "standard_error": 0.009, "cells": 6}, "formation_energy_ev_per_atom": {"mean": -1.996, "standard_error": 0.009, "cells": 6}, "reuss_lower_bound_on_youngs_modulus_gpa": 151.49, "neighbours": {"Al": {"N": {"number": 2.375, "median_distance_angstrom": 1.877}, "O": {"number": 1.766, "median_distance_angstrom": 1.81}}, "La": {"N": {"number": 3.55, "median_distance_angstrom": 2.658}, "O": {"number": 3.55, "median_distance_angstrom": 2.615}}, "N": {"Al": {"number": 0.768, "median_distance_angstrom": 1.877}, "La": {"number": 0.359, "median_distance_angstrom": 2.658}, "Si": {"number": 2.182, "median_distance_angstrom": 1.724}}, "O": {"Al": {"number": 0.729, "median_distance_angstrom": 1.81}, "La": {"number": 0.458, "median_distance_angstrom": 2.615}, "Si": {"number": 1.445, "median_distance_angstrom": 1.65}}, "Si": {"N": {"number": 2.65, "median_distance_angstrom": 1.724}, "O": {"number": 1.374, "median_distance_angstrom": 1.65}}}, "spectrum": {"note": "Near and below the gap it includes the defect states that so fast a quench leaves.", "photon_energy_ev": [3.8, 4.3, 4.8, 5.3, 5.8, 6.3, 6.8, 7.3, 7.8], "epsilon_2": [0.0, 0.006, 0.046, 0.155, 0.427, 0.766, 1.285, 1.764, 2.266]}, "notes_on_the_results": {"remarks": ["HSE06's highest filled and lowest empty levels at Γ, which may be a defect's, lie 4.43, 4.43, 4.60, 4.05 eV apart in the cells. It puts the six levels on each side of the gap 0.98 eV further apart, on average, than r²SCAN+U does.", "Tauc's line is fitted to the cells' mean r²SCAN+U spectrum of independent electrons, raised by that much, where α is 30,000 to 200,000 cm⁻¹. α first reaches 10,000 cm⁻¹ at 5.00 eV and 100,000 cm⁻¹ at 6.25 eV.", "The cells' own indices are 1.864, 1.881, 1.903, 1.875, and those cells' mean density is 3.304 g/cm³."]}, "run_times": ["melt and quench on the learned potential PET-MAD-S 1.6 (with VASP's single points, to correct its pressure), 6 runs (95 to 102 atoms): 6,116 to 9,518 s each on 4 vCPUs (AMD EPYC).", "r²SCAN+rVV10 relaxation in VASP, 6 runs (95 to 102 atoms): 260 to 671 s each on 16 vCPUs (AMD EPYC, Intel Xeon).", "r²SCAN response to a field in VASP, 4 runs (95 to 102 atoms): 746 to 1,733 s each on 16 vCPUs (AMD EPYC, Intel Xeon).", "r²SCAN+rVV10 force constants in VASP, 4 runs (95 to 102 atoms): 456 to 611 s each on 16 vCPUs (AMD EPYC, Intel Xeon).", "r²SCAN+rVV10 elastic constants in VASP, 6 runs (95 to 102 atoms): 658 to 1,317 s each on 16 vCPUs (AMD EPYC).", "HSE06 levels in VASP, 4 runs (95 to 102 atoms): 156 to 240 s each on 16 vCPUs (AMD EPYC).", "r²SCAN+U levels in VASP, 4 runs (95 to 102 atoms): 134 to 199 s each on 4 vCPUs (AMD EPYC, Intel Xeon).", "r²SCAN+U optical spectrum in VASP, 4 runs (95 to 102 atoms): 405 to 641 s each on 16 vCPUs (AMD EPYC)."]}